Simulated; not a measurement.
{"formula": "CdTe", "space_group": "P6_3mc", "property": "point defect", "of": {"defect": "Li on Cd's site"}, "method": {"name": "r²SCAN+rVV10 supercell at one k-point, searched from several starting structures in PBEsol, corrected for its size, and set against HSE06's band edges", "program": "VASP 6.6.1, with our DFT code for the band edges and the permittivity, and pydefect 0.10.1 for the correction", "known_error": "Twenty-four acceptors' levels were 0.26 eV from measured ones on average, and mostly too deep; formation energies were 0.5 eV off for Schottky and Frenkel pairs, nearly all in halides, and a like calculation of neutral oxygen vacancies was 0.8 eV off."}, "notes": ["Charges from +1 to −1 were calculated, in a supercell of 48 atoms whose images lie 11.9 Å apart. There, at one mean-value k-point, away from Γ, VASP relaxed eight defect structures with PBEsol, and then, with r²SCAN+rVV10, the best at each charge that the defect held. A relaxation stops, often at its first step in the second functional, once it is predicted to gain under 4 meV more in the first or 8 meV in the second, and that gain is counted. One that runs out of steps may have up to 50 meV left. The size correction (after Kumagai and Oba) uses a static permittivity of 10.0 to 10.4 by axis.", "Only the nearest neighbours are listed, so longer bonds may be left out.", "The remaining notes are on the crystal's structure and ground state.", "The gap in r²SCAN+rVV10 is typically 20 to 30% too narrow, by our tests.", "With spin–orbit coupling a gap in r²SCAN+rVV10 is usually too narrow, so it needn't be nearer the real one than the gap without."], "caution": "Some of these results are doubtful; see the notes after them.", "values": {"host_band_gap_eV": 1.61, "stable_charges": [0, -1], "transition_levels": [{"charges": "0/-1", "above_valence_band_eV": 0.07, "below_conduction_band_eV": 1.54, "kind": "shallow acceptor"}], "formation_energy_with_fermi_level_at_valence_band_top_eV": {"+1": 1.25, "0": 0.9, "-1": 0.97}, "formation_energy_with_fermi_level_in_mid_gap_eV": 0.16, "growth_for_these_energies": {"favours_the_defect": "most", "chemical_potentials_from_elements_at_0_K_eV": {"Li": -1.77, "Cd": -1.03}, "in_equilibrium_with": ["elemental Te", "solid Li₂Te from the Materials Project"]}}, "measured": ["Measured on CdTe (F-43m): defect level above the valence band 57.8 meV (for Li, acceptor).", "Measured on CdTe (F-43m): defect level above the valence band 0.058 eV (for Li, acceptor).", "Measured on CdTe (F-43m): defect level above the valence band 57.8 meV, or 0.0578 eV (for Li, acceptor, substitutional, photoluminescence).", "Measured on CdTe (F-43m): defect level above the valence band 57.8 meV (for Li, acceptor, substitutional, photoluminescence)."], "structure": {"cell": {"a": 4.605, "c": 7.55}, "sites": [["Cd", "2b", "1/3", "2/3", 0], ["Te", "2b", "1/3", "2/3", 0.3742]], "relaxed_in": "r²SCAN+rVV10", "starting_structure": "a calculated one from the Materials Project"}, "ground_state": {"method": "r²SCAN+rVV10", "program": "our DFT code", "energy_above_hull_meV_per_atom": 0, "magnetic_order": "none"}, "notes_on_the_results": {"notes": ["Aligned by the mean electrostatic potential, HSE06's valence-band top lies 0.22 eV below r²SCAN+rVV10's, and its conduction-band bottom 0.18 eV above r²SCAN+rVV10's, whose gap is 1.21 eV with the supercell's settings. These values leave out spin–orbit coupling, which narrows the ground state's gap by 0.26 eV. Unless it is said below, a deep level stays put while those edges move, so its depth changes by that edge's shift.", "The level (0/−1) is shallow: no deeper state of its hole was found by a search that began in PBEsol, and a hydrogen-like model with a calculated band mass of 0.54 free-electron masses binds it by roughly 0.072 eV. No positive state was found to be stable in the gap (though the crossing (+1/−1) lies only 0.14 eV inside the valence band).", "At a charge of −1, it has 4 Te at 2.74 Å, where Cd had 4 Te at 2.82 Å.", "At a charge of +1 it or the atoms near it can rearrange, but the best such structure that was found misses being stable by 0.35 eV where it comes nearest: it has 4 Te at 2.60 to 2.77 Å, where Cd had 4 Te at 2.82 Å, and lies 0.6 Å off the site, and 2 Te atoms have moved 0.8 to 0.9 Å off their sites.", "With the Fermi level less than 0.64 eV below the conduction-band bottom its energy is below zero, so it would form until it had pushed the Fermi level back.", "Another form of this crystal is 3 meV per atom lower, so this one may be unstable to a distortion that this supercell can't hold."]}, "run_times": {"this_property": ["Our DFT code, r²SCAN single point, 2 runs (4 atoms): 6 s (75 k-points) and 7 s (320 k-points) on 4 vCPUs (AMD EPYC).", "Our DFT code, r²SCAN single point with band energies, 3 runs (4 atoms): from 6 s (75 k-points, bands at 3 k-points) to 10 s (75 k-points, bands at 60 k-points) on 4 vCPUs, summing to 22 s.", "Our DFT code, HSE06 single point (4 atoms, 144 k-points): 20 s on 16 vCPUs (AMD EPYC).", "Our DFT code, r²SCAN DFPT Γ-point phonons, permittivity and Born charges with their ground state (4 atoms, 196 k-points, 600-point k-mesh for the density and further k-points of its own for the field's response): 91 s on 4 vCPUs (AMD EPYC).", "pydefect, finite-size charge corrections, 7 runs: 2 s each on 4 vCPUs, summing to 14 s.", "Its runs, timed or not, include those on the perfect crystal, and any on an element, but not those behind its hull of competing phases."]}}